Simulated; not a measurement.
{"formula": "Ca9In3O2", "space_group": "C2/m", "property": "orbital make-up of the electronic states", "method": {"name": "r²SCAN, with Löwdin's projections of the states", "program": "our DFT code", "known_error": "In our tests on 61 crystals, our DFT code and VASP agreed within 0.05 eV on a centre and 1 point on a share nine times in ten, but another choice of orbitals often changes a share by 10 to 60% of itself, and typically moves a centre by 0.1 eV, or by 0.3 for an early metal's d and 0.7 for a metal's p."}, "notes": ["Our DFT code projects the states on free atoms' orbitals, made orthogonal by Löwdin's method, and our own script averages over energy, so counts and shares are approximate.", "A shell's centre is the mean energy of the middle 80% of its filled states, over all its element's atoms, and its marks are the means around their 10% and 90% points. Its count includes its share of the bonds, so a formally empty shell has one too.", "What a shell has below the lowest energy that is counted, as in the 2s bands of N, O and F, is left out, so its count can be short.", "Energies are from the Fermi level, and states are counted down to −12 eV, or −17 for In 5s. A shell may have gaps between its marks, so its centre is a mean and needn't be a level. Weight in a distant band can pull a mark far out, and the centre too.", "Densities of states are of both spins, and are converged to about 5%, except beside narrow peaks and in dips. Those at the Fermi level are averaged over about 0.1 eV, so beside a steep edge they take in its tail.", "The rest of the states lies in shells that aren't named, such as most elements' outer s, or in no orbital, as between the atoms. Most metals' empty p shells aren't projected on, so their neighbours' counts and shares take in part of that weight.", "The empty d shell of Ca is projected on for the shares, and not for the counts.", "The d shell of Ca is wide enough to take in part of the neighbours' states, so its weight at the Fermi level can be too high.", "These states are calculated without spin–orbit coupling, which would split In 5p.", "The remaining notes are on the crystal's structure and ground state.", "r²SCAN can give a metal moments that are too large, or that the real one lacks, and can choose the wrong order."], "values": {"filled_shells": {"In 5s": {"electrons_per_atom": 1.6, "centre_eV": -5.13, "lower_mark_eV": -5.9, "upper_mark_eV": -3.3}, "In 5p": {"electrons_per_atom": 3.7, "centre_eV": -0.99, "lower_mark_eV": -2.1, "upper_mark_eV": -0.2}, "O 2p": {"electrons_per_atom": 5.4, "centre_eV": -4.95, "lower_mark_eV": -5.4, "upper_mark_eV": -4.6}}, "states_at_the_fermi_level_per_eV_per_atom": 0.32, "mean_states_per_eV_per_atom_in_ranges_from_the_fermi_level": {"−1.5 to 0 eV": 0.57, "−0.3 to 0 eV": 0.63, "0 to 0.3 eV": 0.27, "0 to 1.5 eV": 0.37}, "shares_at_the_fermi_level_percent": {"Ca 3d": 48, "In 5p": 47, "the rest": 5}, "states_at_the_fermi_level_per_eV_per_atom_of_its_element": {"Ca 3d": 0.24, "In 5s": 0.006, "In 5p": 0.71, "O 2p": 0.003}}, "structure": {"cell": {"a": 11.847, "b": 7.118, "c": 8.568, "beta": 93.55}, "sites": [["Ca", "2a", 0, 0, 0], ["Ca", "4e", 0.25, 0.25, 0], ["Ca", "4i", 0.3341, 0, 0.3219], ["Ca", "8j", 0.0915, 0.2379, 0.3236], ["In", "2b", 0, 0.5, 0], ["In", "4i", 0.1645, 0, 0.663], ["O", "4i", 0.1688, 0, 0.1646]], "relaxed_in": "r²SCAN", "starting_structure": "a calculated one from the Alexandria database"}, "ground_state": {"method": "r²SCAN", "program": "our DFT code", "energy_above_hull_meV_per_atom": 22, "magnetic_order": "ferrimagnetic"}, "notes_on_the_results": {"notes": ["Within 1.5 eV of the Fermi level the density of states, per eV and atom and averaged over about 0.1 eV, is highest (0.96) at the upper end of that range. Within 1.5 eV of the Fermi level it is lowest (0.055) at +0.80 eV.", "The remaining notes are on the crystal's structure and ground state.", "The crystal's relaxation began in space group P-3m1 with 14 atoms in the primitive cell, and didn't keep that symmetry."]}, "run_times": {"this_property": ["Our DFT code, r²SCAN single point with density of states, 4 runs (56 atoms, 10×10×10 k-mesh for the density of states, spin-polarised): from 1.7 h to 4.7 h (both of those: 8×8×8 k-mesh) on 32 vCPUs, summing to 13 h.", "Of these, the runs added for the analysis of the shells (methods run: r²SCAN) used 255 vCPU-hours.", "Of these, the runs added for the analysis of the Fermi level (methods run: r²SCAN) used 161 vCPU-hours.", "A calculation may also rest on runs that weren't added for it."]}}